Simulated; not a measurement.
{"formula": "V4OF11", "space_group": "C2", "property": "magnetic ground state among collinear orders", "method": {"name": "r²SCAN+U (U = 1 eV on V)", "program": "dft", "known_error": "On oxides and halides with a U in our tests, it told rightly whether a magnet has a net moment or is an antiferromagnet in 158 of 184, missed measured ordered moments by 0.3 μB on average, and gave an order to 10 of 11 that really have none. Its competing phases and elements may have used any of our builds. Put on one zero, their energies agreed within 0.13 meV per atom in nine of ten, but about one magnetic run in fifty ended in another state."}, "notes": ["The moments are spins alone, and a site's is that within a sphere whose radius is about 0.4 of its atom's shortest bond.", "A label such as V1 counts that element's sites, in the structure's order.", "In our tests on five chlorides and bromides, the gap in r²SCAN with a U was up to 1.5 eV too narrow. We have tested no fluoride, whose gap may be several eV too narrow."], "caution": "Some of these results are doubtful; see the notes after them.", "values": {"magnetic_order": "ferromagnetic", "kind_of_order_is_decided_in_this_method": true, "net_moment_μB_per_formula_unit": 7.0, "magnetisation_T": 0.41, "site_moments_μB": {"V1": 1.17, "V2": 1.54, "O": -0.24}, "list_of_orders": [{"order": "parallel spins", "energy_meV_per_magnetic_atom": 0}, {"order": "spins opposed in none of the V1–V1 pairs at 3.40 Å, none of the V1–V2 pairs at 3.66 Å and all of the V2–V2 pairs at 3.69 Å", "energy_meV_per_magnetic_atom": 2.6}, {"order": "spins opposed in none of the V1–V1 pairs at 3.40 Å, half of the V1–V2 pairs at 3.66 Å and 1/3 of the V2–V2 pairs at 3.69 Å", "energy_meV_per_magnetic_atom": 3.0}, {"order": "spins opposed in all of the V1–V1 pairs at 3.40 Å, all of the V1–V2 pairs at 3.66 Å and all of the V2–V2 pairs at 3.69 Å", "energy_meV_per_magnetic_atom": 122}]}, "structure": {"cell": {"a": 9.339, "b": 5.078, "c": 8.738, "beta": 107.51}, "sites": [["V", "4c", 0.1166, 0, 0.8837], ["V", "4c", 0.1265, 0.4938, 0.3734], ["O", "2a", 0, 0.0871, 0], ["F", "2b", 0, 0.6085, 0.5], ["F", "4c", 0.004, 0.1825, 0.3085], ["F", "4c", 0.0052, 0.6797, 0.8104], ["F", "4c", 0.2441, 0.3049, 0.9399], ["F", "4c", 0.245, 0.8893, 0.754], ["F", "4c", 0.2483, 0.8051, 0.4398]], "relaxed_in": "r²SCAN+U (U = 1 eV on V)", "starting_structure": "a calculated one from the Alexandria database"}, "ground_state": {"method": "r²SCAN+U", "program": "dft", "energy_above_hull_meV_per_atom": 4}, "notes_on_the_results": {"notes": ["By their coarse meshes of k-points, the list's energies can be several meV off.", "The pairs that O or F bridges at over 140° are V–O–V at 3.40 Å (151°); and V–F–V at 3.66 to 3.75 Å (141 to 147°).", "This is the lowest state found from 22 collinear starts. The list's distances and energies, per V, are from rougher runs with fewer k-points, on the structure relaxed from parallel spins. With the two compared states relaxed and with the full k-points, the best other state of short period (spins opposed in none of the V1–V1 pairs at 3.40 Å, all of V1–V2 at 3.66 Å and 2/3 of V2–V2 at 3.69 Å) lies 4.8 meV per V higher. An order that turns over less often, as with two layers up and two down, or unevenly, as with one spin in four, lies closer to parallel spins, at +2.6 meV per V with the full k-points, but isn't counted as the best other state. At least one more order whose period is longer than the shortest in its direction lies closer too, and isn't counted either. The list leaves out further states, from +3.4 up. In the list, the state at +122 is a metal.", "The electrons with a U may settle in several states, and this is the lowest that a search found in this cell."]}}